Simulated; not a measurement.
{"formula": "Mn2Al3Si3O11(OH)3", "space_group": "P2_1/m", "property": "relaxed structure and ground state", "method": {"name": "PBE+D3", "program": "dft", "in_general": "The crystal is relaxed with density functional theory in a plane-wave PAW code, using PBE+D3, with spin. That is PBE, a GGA functional, with the D3(BJ) correction for dispersion forces. DFT starts from a learned potential's guess (PET-MAD or PET-OMat) where that lies near the starting structure, and from the starting structure too where the guess goes far. A few collinear magnetic orders are tried wherever a moment survives, and the relaxation keeps the starting symmetry unless such an order lowers it. All this is at 0 K, for perfectly ordered crystals, without zero-point energy, spin–orbit coupling or a Hubbard U.", "caveats": ["This is ideal sursassite. The mineral also holds some Ca, Mg and Fe."]}, "caution": "Some of these results are doubtful; see the notes after them.", "structure": {"cell": {"a": 8.669, "b": 5.768, "c": 9.683, "beta": 109.18}, "sites": [["Mn", "2e", 0.2487, 0.25, 0.3287], ["Mn", "2e", 0.3344, 0.25, 0.6881], ["Al", "2a", 0, 0, 0], ["Al", "2b", 0.5, 0, 0], ["Al", "2c", 0, 0, 0.5], ["H", "2e", 0.0555, 0.25, 0.7356], ["H", "2e", 0.2101, 0.25, 0.9703], ["H", "2e", 0.4471, 0.25, 0.1776], ["Si", "2e", 0.6557, 0.25, 0.4869], ["Si", "2e", 0.707, 0.25, 0.8049], ["Si", "2e", 0.8066, 0.25, 0.1945], ["O", "2e", 0.0588, 0.25, 0.6325], ["O", "2e", 0.0892, 0.25, 0.9233], ["O", "2e", 0.4107, 0.25, 0.067], ["O", "2e", 0.4921, 0.25, 0.3483], ["O", "2e", 0.5719, 0.25, 0.8932], ["O", "2e", 0.588, 0.25, 0.6306], ["O", "2e", 0.9109, 0.25, 0.0806], ["O", "2e", 0.9509, 0.25, 0.3604], ["O", "4f", 0.1846, 0.5149, 0.1703], ["O", "4f", 0.229, 0.5123, 0.5008], ["O", "4f", 0.3092, 0.5211, 0.8313]], "relaxed_in": "PBE+D3", "starting_structure": "a measured one from the Crystallography Open Database", "before_relaxation": {"space_group": "P2_1/m", "cell": {"a": 8.709, "b": 5.794, "c": 9.779, "beta": 108.95}, "sites": [["Mn", "2e", 0.2283, 0.25, 0.3252], ["Mn", "2e", 0.33, 0.25, 0.6869], ["Al", "2a", 0, 0, 0], ["Al", "2b", 0.5, 0, 0], ["Al", "2c", 0, 0, 0.5], ["H", "2e", 0.06, 0.25, 0.731], ["H", "2e", 0.2068, 0.25, 0.966], ["H", "2e", 0.44, 0.25, 0.176], ["Si", "2e", 0.6545, 0.25, 0.4941], ["Si", "2e", 0.7065, 0.25, 0.8067], ["Si", "2e", 0.8072, 0.25, 0.1917], ["O", "2e", 0.0627, 0.25, 0.631], ["O", "2e", 0.0879, 0.25, 0.9272], ["O", "2e", 0.4152, 0.25, 0.0706], ["O", "2e", 0.4888, 0.25, 0.3565], ["O", "2e", 0.5714, 0.25, 0.8935], ["O", "2e", 0.5893, 0.25, 0.6366], ["O", "2e", 0.9141, 0.25, 0.0807], ["O", "2e", 0.9487, 0.25, 0.3515], ["O", "4f", 0.1858, 0.5177, 0.1668], ["O", "4f", 0.2399, 0.5132, 0.4995], ["O", "4f", 0.3093, 0.5246, 0.837]]}}, "values": {"volume_Å3_per_atom": 9.15, "density_g_per_cm3": 3.65, "formation_energy_eV_per_atom": -2.374, "band_gap_eV": 2.54, "least_direct_gap_eV": 2.54, "magnetic_order": "antiferromagnetic", "net_spin_moment_μB_per_formula_unit": 0.0, "largest_atomic_spin_moment_μB": 4.15}, "measured": ["The calculation began from the structure of COD 9013690 (Nagashima et al., American Mineralogist, 2009, doi:10.2138/am.2009.3223)."], "notes_on_the_results": {"notes": ["Relaxed Mn₂Al₃Si₃O₁₁(OH)₃: space group P2_1/m, 50 atoms in the primitive cell, 9.15 Å³ per atom, 3.65 g/cm³", "Neighbours: Mn1 has 6 O (5 at 2.05 to 2.30 and 1 at 2.70 Å) [MnO₆ octahedron, uneven bonds, angles 67 to 105°; 3 more O at 3.12 to 3.18 Å]. Mn2 has 7 O at 2.15 to 2.44 Å. Al1 and Al2 have 6 O at 1.85 to 1.99 Å [AlO₆ octahedron, angles 82 to 98°]. Al3 has 6 O (2 at 1.89, 2 at 1.93 and 2 at 1.98 Å) [AlO₆ octahedron, angles 82 to 98°]. H1, H2 and H3 have 1 O at 1.00 to 1.01 Å, and face 1 O at 1.57 to 1.74 Å (O–H···O 169 to 176°). Si1, Si2 and Si3 have 4 O at 1.60 to 1.68 Å [SiO₄ tetrahedron, angles 102 to 114°]. O1 has 1 H at 1.01 Å, 2 Al at 1.89 Å (Al–O–Al 100°) and 1 Mn at 2.27 Å. O2 and O3 have 1 H at 1.00 to 1.01 Å and 2 Al at 1.85 to 1.90 Å (Al–O–Al 99 to 102°). O4 has 1 H at 1.57 Å on another atom, 1 Si at 1.60 Å and 1 Mn at 2.05 Å (Si–O–Mn 133°). O5 has 1 Si at 1.66 Å, 2 Al at 1.99 Å and 1 Mn at 2.34 Å. O6 has 2 Si at 1.66 and 1.68 Å (125° apart) and 1 Mn at 2.44 Å. O7 has 1 Si at 1.64 Å and 2 Al at 1.92 Å. O8 has 1 Si at 1.68 Å, 2 Al at 1.93 Å and 1 Mn at 2.70 Å. O9 and O11 have 1 Si at 1.62 to 1.63 Å, 1 Al at 1.89 to 1.91 Å and 1 Mn at 2.11 to 2.15 Å. O10 has 1 Si at 1.68 Å, 1 Al at 1.98 Å (Si–O–Al 127°) and 2 Mn at 2.30 and 2.31 Å. The shortest Al–Al distance is 2.88 Å, Si–Si 2.96 Å, Al–Si 2.99 Å, Mn–Si 3.05 Å, Mn–Al 3.21 Å and Mn–Mn 3.31 Å.", "Formation energy: −2.374 eV per atom, from antiferromagnetic γ-Mn (space group I4/mmm, not its usual form), fcc Al (space group Fm-3m), H₂ molecules, Si (space group Fd-3m) and O₂ molecules.", "D3's coefficients for Mn aren't steady in this crystal. As its lengths go from 85% to 102%, their change moves D3's energy by 34 meV per atom, by the program s-dftd3. In our tests of HSE06+D3, crystals in which it moved by over 8 meV per atom typically came out 2% larger in volume than in r²SCAN+rVV10, and others 3% smaller. So this cell and its energy may be false.", "Magnetism: antiferromagnetic, with no net moment. Spins are opposed in all of the Mn1–Mn2 pairs at 3.31 Å and in half at 4.67 Å. The moments within atomic spheres, whose radii are about 0.4 of each atom's shortest bond and so grow with it, are Mn1 ±4.04, Mn2 ±4.15, O4 ±0.04, O9 ±0.03, O11 ±0.03 μB.", "This is the lowest state found from 23 collinear starts. On the structure relaxed from parallel spins, rougher runs with fewer k-points give the states these energies in meV per Mn, by the share of Mn1–Mn2 pairs that are opposed: this order (all at 3.31 Å, half at 4.67 Å and all at 6.48 Å), −12.5; all at 3.31 Å, half at 4.67 Å and none at 6.48 Å, −12.5; all at 3.31 Å, none at 4.67 Å and all at 6.48 Å, −10.7; all at 3.31 Å, all at 4.67 Å and none at 6.48 Å, −10.4; parallel, 0. With the full k-points, and relaxed only where that promised a gain, this state lies 12.5 meV per Mn below parallel spins. Relaxing this order promised next to no gain, so its structure is the one to which the parallel start relaxed. The list leaves out further states, from −10.0 up.", "Band gap (PBE+D3): 2.54 eV, direct. That is in the zone of the magnetic cell, which is twice as large as the crystal's primitive cell and folds its bands."], "on_the_method": {"caveats": ["D3's coefficients for Mn aren't steady in this crystal. As its lengths go from 85% to 102%, their change moves D3's energy by 34 meV per atom, by the program s-dftd3. In our tests of HSE06+D3, crystals in which it moved by over 8 meV per atom typically came out 2% larger in volume than in r²SCAN+rVV10, and others 3% smaller. So this cell and its energy may be false.", "D3's coefficients change steeply with this crystal's size, which may have given it a false cell, energy, modulus or magnetic order."]}}, "run_times": {"this_calculation": ["The learned potential PET-OMat, first guess at the structure, which DFT may not use (50 atoms): 17 s on 4 vCPUs (AMD EPYC).", "PBE+D3 single point, 27 runs (spin-polarised): from 6 s (50 atoms, 18 k-points, light settings) to 2.7 min (50 atoms, 96 k-points) on 16 vCPUs, summing to 9.5 min.", "PBE+D3 single point, 2 runs (50 atoms, 16 k-points, spin-polarised, light settings): 52 to 56 s each on 4 vCPUs (Intel Xeon).", "PBE+D3 relaxation (50 atoms, 24 k-points, spin-polarised, 7 steps): 25 s on 16 vCPUs (Intel Xeon).", "PBE+D3 single point with band energies, 2 runs (100 atoms, 48 k-points, spin-polarised): 2.0 min (bands at 28 k-points) and 3.6 min (bands at 80 k-points) on 16 vCPUs.", "s-dftd3, D3 dispersion energies at several volumes (50 atoms): 1 s on 4 vCPUs (AMD EPYC).", "Together these used 4.3 vCPU-hours."]}}